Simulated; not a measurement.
{"material": "amorphous SiO₂/largely crystalline HfO₂ with an oxide layer of Ho", "family": "dipole layers between amorphous silica and largely crystalline hafnia", "design": {"dopant": "Ho", "codopant": null, "share": 50}, "added_cations_1e14_per_cm2": {"Ho": 7.26}, "method": "Learned potentials made this structure. NEP89 quenched the two films, and PET-MAD relaxed them, and then, with every mass set to 25 u, melted the middle of the stack at 5000 K, held it at 3200 K for 4.5 ps, cooled it to 1400 K in 9 ps and then to 100 K, and relaxed it. r²SCAN in our DFT code at 500 eV (PAW, Γ point, dipole correction) then relaxed it for up to 12 steps, towards 0.12 eV/Å. Atoms tagged 0 stayed where the potentials put them, and those tagged 2 moved as one body. The undoped stacks' and crystalline oxides' values were calculated beforehand in our DFT code, with the same PAW files. A threshold shift is the vacuum step of a blank, which is the same stack with a layer of HfO₂, less this stack's. The learned potential is poor for open 4f shells, so it melted Y in place of Ho, and only the DFT relaxation tells the two apart. There Ho is trivalent, with its 4f electrons held in the core, so their levels are left out of the gap.", "check_against_measurements": "This method missed its check: for six elements, differences between mean shifts were 0.32 V off, where 0.25 was allowed and predicting no change gives 0.44. That supports a large change's direction, and not its size. The other quantities are unchecked. No measured shift was compared for Ho.", "limits": "There is no silicon channel, gate metal or fixed charge, and the layer was put at the interface by hand. The potentials have no explicit long-range electrostatics. PET-MAD's energies favour large dipoles more than r²SCAN's do, so it probably exaggerates differences between layers. The slab's free faces can set its gap. The melt's height is fixed by an assumed volume for each oxide, which the added thickness mostly repeats.", "note": "This is one small glass. Its step scatters from glass to glass by 0.6 to 1.2 V, depending on the layer, so only the mean of many is a prediction. A state's shares are as our DFT code divides it among the atoms, and another division would give other shares.", "caution": "Some of these results are doubtful; see the notes after them.", "zero_of_the_shifts": "The blank only adds HfO₂ to HfO₂, which should shift nothing, yet its vacuum step lies 0.26 ± 0.05 V from that of the stack with no layer, for an unknown cause. So the zero of these shifts is unsure by about that much, and those from the blank were mostly more negative than the measured ones.", "threshold_shift_of_all_cells_V": {"mean": -0.288, "standard_error": 0.065, "cells": 128, "mean_from_the_stack_with_no_layer": -0.023}, "r2SCAN": {"vacuum_step_hafnia_less_silica_eV": -0.629, "slab_gap_eV": 3.642, "highest_filled_state_shares": {"Si": 0.0, "O": 0.95, "Hf": 0.03, "Ho": 0.02}, "lowest_empty_state_shares": {"Si": 0.08, "O": 0.53, "Hf": 0.0, "Ho": 0.38}, "threshold_shift_V": -1.303, "largest_force_left_eV_per_angstrom": 0.08, "dopants": {"Ho": {"effective_coordination_number": 4.72, "oxygen_bond_angstrom": 2.228, "share_of_its_oxygens_on_Si": 0.66, "share_of_its_oxygens_on_Hf": 0.34}}, "Si_O_Si_bridges": 38, "oxygens_on_one_Si": 20, "O_O_bonds": 0}, "structure_from_the_learned_potentials": {"cell_angstrom": [10.5, 10.5, 29.0], "elements": "Si O O O O Si Si O O O Si O Si O O Si Si O Si Si O O O O O O O Si O O Si O O O O O O O Si O Si Si O O Si O Si O O O O Si O O O O Si O O O Si O O Si O O Si O O Si Si Si O Hf Hf O O O O O O O O Hf O Hf O O O O O Hf O Hf O Hf O O O O O Hf Hf O O Hf Hf O O O O O Hf Hf O O O O Hf Hf O O O O Hf Hf O O O O Hf Hf O O Hf Hf O Hf Hf O O O Hf O O O Ho O Ho Ho O O O O O O O Ho Ho Ho Ho Ho O O", "tags": "00000101101101110010101010110010110000110110010101101101111000011010010022122212111111222121212112212111221211122211112212211211122222211221221111111111111111111111", "positions_angstrom": [[2.89, 8.423, 5.684], [7.888, 6.806, 6.032], [8.286, 2.009, 7.011], [9.665, 8.575, 5.536], [4.387, 8.602, 5.109], [9.013, 1.823, 12.543], [6.776, 9.222, 8.566], [5.262, 5.366, 10.039], [6.804, 5.051, 15.022], [8.072, 8.752, 7.702], [9.593, 7.566, 11.832], [10.45, 4.214, 9.932], [1.938, 3.24, 6.751], [7.116, 10.323, 9.748], [0.196, 5.002, 17.89], [9.246, 5.304, 9.762], [1.843, 8.073, 8.225], [3.144, 2.26, 6.272], [8.762, 7.53, 18.639], [1.388, 6.0, 6.226], [5.898, 2.987, 10.722], [4.971, 0.527, 5.519], [9.293, 6.678, 13.131], [1.742, 9.541, 5.327], [7.885, 4.698, 10.377], [8.966, 5.626, 8.221], [9.775, 6.587, 10.541], [9.359, 5.235, 17.033], [0.643, 9.047, 7.684], [0.4, 2.81, 6.447], [0.302, 1.127, 10.06], [2.182, 4.626, 5.988], [3.082, 8.842, 11.705], [8.734, 6.748, 17.101], [7.006, 9.18, 5.274], [5.868, 2.868, 5.963], [1.496, 6.551, 7.758], [10.315, 5.756, 5.928], [1.645, 8.922, 11.064], [6.432, 8.076, 9.716], [8.16, 8.385, 6.108], [5.848, 2.035, 12.1], [7.365, 1.565, 12.495], [10.125, 0.452, 6.056], [8.85, 5.644, 6.597], [1.559, 2.176, 10.358], [0.329, 9.528, 6.146], [2.005, 7.884, 9.799], [4.987, 1.571, 8.023], [9.606, 1.464, 11.064], [2.073, 6.01, 13.124], [9.874, 1.693, 7.028], [0.509, 8.33, 12.007], [4.716, 0.998, 11.571], [2.157, 7.042, 5.249], [8.539, 8.693, 11.381], [7.039, 9.086, 10.921], [2.637, 4.477, 10.663], [4.471, 6.936, 13.154], [5.635, 9.435, 7.439], [4.702, 1.822, 6.43], [6.578, 3.609, 8.325], [3.113, 8.473, 7.301], [3.209, 6.618, 14.18], [9.125, 3.368, 13.036], [1.97, 3.516, 8.336], [1.483, 3.764, 9.863], [10.328, 1.296, 8.513], [8.047, 4.34, 6.133], [6.414, 4.301, 9.81], [7.188, 3.207, 6.855], [5.518, 9.542, 5.826], [3.52, 2.144, 22.063], [0.019, 0.674, 23.457], [2.81, 9.895, 15.944], [7.015, 2.143, 22.068], [5.264, 4.631, 23.833], [5.27, 7.072, 23.884], [1.658, 3.491, 20.095], [5.271, 9.88, 23.83], [1.176, 2.97, 14.711], [5.383, 2.928, 16.124], [8.793, 6.161, 19.593], [3.372, 9.795, 19.621], [4.93, 10.047, 15.448], [0.352, 5.203, 19.845], [0.016, 4.672, 21.876], [0.014, 7.395, 22.071], [0.025, 9.923, 21.872], [5.884, 7.286, 16.085], [1.772, 9.878, 23.827], [3.751, 4.89, 19.716], [3.517, 4.672, 21.878], [2.049, 2.222, 18.473], [0.017, 2.146, 22.07], [7.055, 4.484, 19.648], [1.755, 8.729, 20.299], [3.518, 7.393, 22.074], [8.765, 4.631, 23.832], [0.885, 10.395, 16.056], [7.022, 7.391, 22.065], [10.479, 1.483, 15.448], [0.025, 9.707, 19.736], [8.825, 0.535, 19.255], [1.772, 1.819, 23.88], [3.52, 0.673, 23.455], [6.302, 9.127, 16.532], [8.764, 7.076, 23.891], [5.234, 9.022, 20.202], [1.458, 0.497, 19.251], [8.889, 3.472, 20.095], [3.524, 9.918, 21.873], [7.018, 5.925, 23.46], [8.766, 3.261, 22.358], [5.479, 5.626, 18.824], [10.201, 8.27, 18.431], [2.899, 8.115, 14.825], [0.247, 2.278, 17.554], [7.016, 0.676, 23.459], [8.767, 8.511, 22.356], [3.133, 1.487, 16.791], [1.765, 4.628, 23.832], [8.772, 9.884, 23.824], [2.086, 6.043, 19.78], [5.084, 1.887, 17.843], [1.767, 8.509, 22.356], [7.354, 8.374, 18.351], [3.852, 1.258, 19.329], [3.488, 5.398, 15.231], [5.265, 1.824, 23.886], [5.267, 3.263, 22.358], [5.27, 8.509, 22.357], [1.761, 7.07, 23.886], [7.018, 9.921, 21.875], [0.013, 5.924, 23.462], [7.054, 9.84, 19.716], [5.279, 3.658, 20.372], [1.768, 3.261, 22.356], [3.515, 5.923, 23.463], [9.578, 5.094, 15.446], [8.766, 1.824, 23.885], [7.019, 4.669, 21.877], [8.8, 2.292, 18.24], [6.762, 2.654, 18.689], [7.798, 9.047, 15.386], [3.591, 3.699, 18.136], [7.19, 3.059, 14.781], [6.171, 0.182, 18.036], [3.686, 6.398, 11.233], [0.245, 4.774, 13.711], [3.455, 9.252, 17.748], [2.979, 0.561, 14.183], [8.576, 1.913, 16.206], [8.694, 8.677, 20.311], [9.674, 0.919, 13.684], [5.318, 2.788, 13.415], [8.166, 4.297, 17.637], [4.397, 9.496, 13.305], [4.023, 2.062, 9.814], [3.427, 2.546, 14.818], [5.233, 5.313, 16.514], [7.901, 6.935, 14.931], [6.172, 9.197, 12.207], [1.09, 10.246, 10.319]]}, "structure_after_r2SCAN": {"cell_angstrom": [10.5, 10.5, 29.0], "elements": "Si O O O O Si Si O O O Si O Si O O Si Si O Si Si O O O O O O O Si O O Si O O O O O O O Si O Si Si O O Si O Si O O O O Si O O O O Si O O O Si O O Si O O Si O O Si Si Si O Hf Hf O O O O O O O O Hf O Hf O O O O O Hf O Hf O Hf O O O O O Hf Hf O O Hf Hf O O O O O Hf Hf O O O O Hf Hf O O O O Hf Hf O O O O Hf Hf O O Hf Hf O Hf Hf O O O Hf O O O Ho O Ho Ho O O O O O O O Ho Ho Ho Ho Ho O O", "tags": "00000101101101110010101010110010110000110110010101101101111000011010010022122212111111222121212112212111221211122211112212211211122222211221221111111111111111111111", "positions_angstrom": [[2.89, 8.423, 5.684], [7.888, 6.806, 6.032], [8.286, 2.009, 7.011], [9.665, 8.575, 5.536], [4.387, 8.602, 5.109], [9.164, 1.939, 12.502], [6.776, 9.222, 8.566], [5.237, 5.408, 9.956], [7.014, 5.171, 14.916], [8.072, 8.752, 7.702], [9.705, 7.597, 11.755], [10.428, 4.154, 9.871], [1.938, 3.24, 6.751], [7.185, 10.349, 9.696], [0.479, 5.193, 17.773], [9.275, 5.305, 9.758], [1.843, 8.073, 8.225], [3.144, 2.26, 6.272], [9.05, 7.748, 18.514], [1.388, 6.0, 6.226], [5.914, 3.059, 10.692], [4.971, 0.527, 5.519], [9.424, 6.743, 13.073], [1.742, 9.541, 5.327], [7.874, 4.79, 10.372], [8.966, 5.626, 8.221], [9.919, 6.557, 10.511], [9.629, 5.425, 16.938], [0.643, 9.047, 7.684], [0.4, 2.81, 6.447], [0.373, 1.141, 10.028], [2.182, 4.626, 5.988], [3.189, 8.967, 11.622], [9.04, 6.953, 16.982], [7.006, 9.18, 5.274], [5.868, 2.868, 5.963], [1.496, 6.551, 7.758], [10.315, 5.756, 5.928], [1.744, 8.985, 11.013], [6.409, 8.136, 9.761], [8.16, 8.385, 6.108], [5.961, 2.121, 12.07], [7.503, 1.758, 12.473], [10.125, 0.452, 6.056], [8.85, 5.644, 6.597], [1.617, 2.2, 10.352], [0.329, 9.528, 6.146], [2.068, 7.888, 9.79], [4.987, 1.571, 8.023], [9.688, 1.426, 11.047], [2.242, 6.14, 13.055], [9.874, 1.693, 7.028], [0.594, 8.41, 11.943], [4.857, 1.044, 11.553], [2.157, 7.042, 5.249], [8.639, 8.673, 11.232], [7.131, 9.156, 10.905], [2.59, 4.561, 10.675], [4.601, 7.082, 13.024], [5.635, 9.435, 7.439], [4.702, 1.822, 6.43], [6.578, 3.609, 8.325], [3.113, 8.473, 7.301], [3.384, 6.763, 14.1], [9.37, 3.502, 12.871], [1.97, 3.516, 8.336], [1.489, 3.788, 9.858], [10.328, 1.296, 8.513], [8.047, 4.34, 6.133], [6.418, 4.365, 9.777], [7.188, 3.207, 6.855], [5.518, 9.542, 5.826], [3.802, 2.387, 21.94], [0.302, 0.917, 23.333], [3.015, 10.053, 15.86], [7.298, 2.387, 21.944], [5.547, 4.874, 23.71], [5.553, 7.315, 23.761], [1.95, 3.719, 19.965], [5.554, 10.124, 23.706], [1.388, 3.121, 14.594], [5.614, 3.065, 16.008], [9.087, 6.388, 19.478], [3.641, 10.022, 19.52], [5.114, 10.126, 15.314], [0.63, 5.429, 19.728], [0.299, 4.915, 21.753], [0.296, 7.638, 21.948], [0.307, 10.166, 21.749], [6.125, 7.387, 16.028], [2.054, 10.121, 23.704], [4.021, 5.1, 19.59], [3.799, 4.915, 21.754], [2.316, 2.44, 18.349], [0.3, 2.389, 21.947], [7.321, 4.722, 19.527], [2.026, 8.959, 20.176], [3.8, 7.636, 21.95], [9.048, 4.874, 23.708], [1.093, 10.58, 15.974], [7.304, 7.634, 21.941], [10.683, 1.672, 15.395], [0.301, 9.936, 19.614], [9.082, 0.747, 19.136], [2.054, 2.063, 23.756], [3.803, 0.917, 23.331], [6.5, 9.252, 16.424], [9.046, 7.319, 23.768], [5.511, 9.25, 20.083], [1.729, 0.732, 19.146], [9.161, 3.698, 19.98], [3.806, 10.161, 21.749], [7.3, 6.168, 23.337], [9.048, 3.504, 22.235], [5.744, 5.829, 18.687], [10.479, 8.505, 18.302], [3.067, 8.261, 14.73], [0.492, 2.478, 17.448], [7.299, 0.919, 23.335], [9.05, 8.754, 22.232], [3.371, 1.649, 16.683], [2.048, 4.871, 23.709], [9.054, 10.127, 23.7], [2.364, 6.261, 19.654], [5.365, 2.077, 17.755], [2.049, 8.752, 22.232], [7.63, 8.567, 18.23], [4.109, 1.486, 19.216], [3.708, 5.563, 15.147], [5.548, 2.067, 23.763], [5.549, 3.506, 22.235], [5.553, 8.752, 22.234], [2.044, 7.313, 23.762], [7.301, 10.164, 21.752], [0.295, 6.167, 23.338], [7.333, 10.04, 19.58], [5.55, 3.888, 20.248], [2.051, 3.505, 22.233], [3.797, 6.166, 23.34], [9.8, 5.227, 15.352], [9.048, 2.067, 23.762], [7.301, 4.912, 21.753], [9.051, 2.51, 18.152], [7.018, 2.866, 18.585], [7.977, 9.165, 15.268], [3.878, 3.902, 17.993], [7.359, 3.183, 14.684], [6.429, 0.365, 17.895], [3.714, 6.465, 11.179], [0.431, 4.888, 13.626], [3.699, 9.445, 17.658], [3.182, 0.701, 14.088], [8.778, 2.145, 16.13], [8.973, 8.892, 20.182], [9.793, 1.075, 13.684], [5.434, 2.903, 13.361], [8.419, 4.528, 17.562], [4.529, 9.599, 13.212], [4.084, 2.065, 9.832], [3.614, 2.667, 14.737], [5.445, 5.418, 16.401], [8.114, 7.052, 14.885], [6.395, 9.385, 12.254], [1.2, 10.273, 10.206]]}, "notes_on_the_results": {"known_limit": "Where our DFT code holds a lanthanide's 4f shell in the core, it uses pslibrary's PAW files with an added f projector. That projector was set by agreement with VASP, so a repeat in VASP isn't wholly independent. "}, "run_times": ["melt and quench of 2 cells with the learned potential PET-MAD, 64 runs (164 atoms): 2,412 to 5,199 s each on 4 vCPUs (AMD EPYC, Intel Xeon).", "r²SCAN relaxation in our DFT code, 128 runs (164 atoms): 117 to 1,041 s each on 16 vCPUs (AMD EPYC, Intel Xeon).", "HSE06 single point in our DFT code, 4 runs (164 atoms): 493 to 879 s each on 16 vCPUs (AMD EPYC, Intel Xeon)."]}